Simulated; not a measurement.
{"material": "bilayer TaNiTe₅", "family": "van der Waals bilayers", "design": {"layer": "TaNiTe5"}, "joint": "bilayer TaNiTe₅", "method": "Two layers in vacuum, at 0 K, with their atoms and lattice relaxed in r²SCAN+rVV10 (PAW, 500 eV, and 700 eV for the lattice). They are also pressed up to 1.2 Å closer and relaxed again, and the lower minimum is kept. Stiffnesses are those between the layers' centres of mass, with each plane of atoms free to move as a whole, and that for shear is the mean of two directions. The parted layers keep the joint's lattice. Where a crystal has two unlike gaps that alternate, only one is calculated. Band gaps are found on a k-mesh, where any spin–orbit shift is r²SCAN's, and any shift to HSE06 is interpolated from a mesh that may be coarser. Energies and forces have no spin–orbit coupling or dipole correction. No other stacking, magnetic order or charge-density wave is sought.", "check_against_measurements": {"summary": "Against the shear modes of few-layer graphene, hBN and 18 stacks of chalcogenides, measured by Raman scattering or pump and probe, the mean shear stiffness was 38% off in a change between two of them, and it met the check's bar only without Bi₂Te₃ (Zhao et al., 2014), which had been set aside beforehand. It was too low in every case, and by 26 to 62% in the tellurides, among them MnBi₂Te₄ (Bartram et al., 2022), the only magnet or ternary, and one crystal's softer direction was threefold off (Froehlicher et al., 2017). Against breathing modes the normal stiffness was too low in 17 of 20 crystals, and most of its error is from Bi₂Te₃ and MnBi₂Te₄, whose measurements others contradict. The gap was 0.15 Å wider on average than 26 bulk crystals' (Crystallography Open Database), or 0.08 Å without the four whose outermost atoms are pnictogens. The work of separation missed its bar, and at 0.19 J/m² off in a change did no better than predicting none.", "properties": {"shear stiffness": {"bar": "met", "least_change_taken_as_resolved": "40%"}, "normal stiffness": {"bar": "missed, with an error in a change of 76% on all 20 crystals, against a bar of 28%, and 104% for predicting no change", "least_change_taken_as_resolved": "80%"}, "gap between the layers": {"bar": "missed, with an error in a change of 0.33 Å, against a bar of 0.15, and 0.64 for predicting no change", "least_change_taken_as_resolved": "0.35 Å"}}, "failed": {"work of separation": "an error in a change of 0.19 J/m², against a bar of 0.10 and 0.19 for predicting no change"}}, "caution": "Some of these results are doubtful; see the notes after them.", "start": "The layers began as they lie in a library's structure of the crystal, in space group 63, which a learned potential had relaxed. Their gap began at 2.41 Å. Once relaxed, they were pressed 1.2 Å closer and relaxed again, which led to the same energy, within 0.002 J/m².", "spins": "The calculation has no spin polarisation, since parallel spins didn't lower the energy of one layer, as it began, by over 5 meV a cell.", "k_mesh": [15, 4], "values": {"normal_stiffness_GPa_per_nm": 58.1, "breathing_mode_per_cm": 24.9, "breathing_mode_share_of_rigid_motion": 1.0, "shear_stiffness_GPa_per_nm": 11.7, "shear_modes_per_cm": [8.5, 13.3], "gap_between_outermost_nuclei_angstrom": 2.264, "nearest_atoms": "Te–Te", "nearest_distance_angstrom": 3.98, "work_of_separation_J_per_m2": 0.35, "rigid_pull_angstrom_and_J_per_m2": [[-0.361, 0.0565], [-0.181, 0.012], [-0.001, 0.0], [0.179, 0.0084], [0.359, 0.0289], [0.539, 0.0556], [0.719, 0.0845], [0.899, 0.1133], [1.079, 0.1406]], "one_layer_as_it_lies_in_the_joint": {"method": "r²SCAN+rVV10 without spin–orbit coupling", "band_gap_eV": 0}, "bilayer": {"method": "r²SCAN+rVV10 without spin–orbit coupling", "band_gap_eV": 0}}, "structure_before_relaxing": {"lattice_angstrom": [[3.7074, 0.0, 0.0], [0.0, 15.1256, 0.0], [0.0, 0.0, 25.92]], "symbols": ["Ta", "Te", "Te", "Te", "Te", "Te", "Ni", "Ni", "Te", "Te", "Te", "Te", "Te", "Ta", "Ta", "Te", "Te", "Te", "Te", "Te", "Ni", "Ni", "Te", "Te", "Te", "Te", "Te", "Ta"], "positions_angstrom": [[1.854, 3.781, 9.363], [0.0, 2.185, 10.845], [0.0, 5.378, 10.845], [1.854, 6.433, 8.097], [0.0, 3.781, 7.219], [1.854, 1.13, 8.097], [0.0, 0.0, 9.486], [0.0, 7.563, 9.486], [1.854, 13.996, 10.875], [0.0, 12.94, 8.127], [1.854, 8.693, 10.875], [0.0, 9.748, 8.127], [0.0, 11.344, 11.753], [1.854, 11.344, 9.609], [0.0, 3.781, 16.311], [1.854, 2.185, 17.793], [1.854, 5.378, 17.793], [0.0, 6.433, 15.045], [1.854, 3.781, 14.167], [0.0, 1.13, 15.045], [1.854, 0.0, 16.434], [1.854, 7.563, 16.434], [0.0, 13.996, 17.823], [1.854, 12.94, 15.075], [0.0, 8.693, 17.823], [1.854, 9.748, 15.075], [1.854, 11.344, 18.701], [0.0, 11.344, 16.557]], "layer": [0, 0, 0, 0, 0, 0, 0, 0, 0, 0, 0, 0, 0, 0, 1, 1, 1, 1, 1, 1, 1, 1, 1, 1, 1, 1, 1, 1]}, "structure": {"lattice_angstrom": [[3.6862, 0.0, 0.0], [0.0, 15.0407, 0.0], [0.0, 0.0, 25.92]], "symbols": ["Ta", "Te", "Te", "Te", "Te", "Te", "Ni", "Ni", "Te", "Te", "Te", "Te", "Te", "Ta", "Ta", "Te", "Te", "Te", "Te", "Te", "Ni", "Ni", "Te", "Te", "Te", "Te", "Te", "Ta"], "positions_angstrom": [[1.843, 3.76, 9.457], [0.0, 2.174, 10.943], [0.0, 5.346, 10.943], [1.843, 6.393, 8.194], [0.0, 3.76, 7.308], [1.843, 1.127, 8.194], [0.0, -0.003, 9.587], [0.0, 7.523, 9.587], [1.843, 13.924, 10.978], [0.0, 12.87, 8.204], [1.843, 8.637, 10.978], [0.0, 9.691, 8.204], [0.0, 11.281, 11.829], [1.843, 11.281, 9.689], [0.0, 3.76, 16.232], [1.843, 2.171, 17.717], [1.843, 5.349, 17.717], [0.0, 6.403, 14.943], [1.843, 3.76, 14.092], [0.0, 1.117, 14.943], [1.843, 0.003, 16.334], [1.843, 7.517, 16.334], [0.0, 13.914, 17.727], [1.843, 12.866, 14.978], [0.0, 8.647, 17.727], [1.843, 9.695, 14.978], [1.843, 11.281, 18.613], [0.0, 11.281, 16.464]], "layer": [0, 0, 0, 0, 0, 0, 0, 0, 0, 0, 0, 0, 0, 0, 1, 1, 1, 1, 1, 1, 1, 1, 1, 1, 1, 1, 1, 1]}, "notes_on_the_results": {"warnings": ["The lack of a band gap may be false. Many crystals with a partly filled d shell owe theirs to opposed spins, ordered orbitals or a distortion, and none of those was sought."]}, "run_times": ["r²SCAN+rVV10 single points, 2 runs (14 atoms): 22 to 59 s each on 16 vCPUs (AMD EPYC, Intel Xeon).", "r²SCAN+rVV10 relaxation of the lattice in the DFT code, 2 runs (28 atoms): 384 to 635 s each on 16 vCPUs (AMD EPYC).", "r²SCAN+rVV10 relaxation, 3 runs (14 to 28 atoms): 46 to 282 s each on 16 vCPUs (AMD EPYC).", "r²SCAN+rVV10 single points, 15 runs (28 atoms): 68 to 706 s each on 16 vCPUs (AMD EPYC, Intel Xeon).", "r²SCAN+rVV10 band edges, 2 runs (14 to 28 atoms): 40 to 53 s each on 16 vCPUs (AMD EPYC, Intel Xeon)."]}